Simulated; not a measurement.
{"material": "amorphous SiO₂/largely crystalline HfO₂ with an oxide layer of 50% Gd and 50% Ta", "family": "dipole layers between amorphous silica and largely crystalline hafnia", "design": {"dopant": "Gd", "codopant": "Ta", "share": 50}, "added_cations_1e14_per_cm2": {"Gd": 3.63, "Ta": 3.63}, "method": "Learned potentials made this structure. NEP89 quenched the two films, and PET-MAD relaxed them, and then, with every mass set to 25 u, melted the middle of the stack at 5000 K, held it at 3200 K for 4.5 ps, cooled it to 1400 K in 9 ps and then to 100 K, and relaxed it. r²SCAN in VASP at 420 eV (PAW, Γ point, dipole correction) then relaxed it for up to 12 steps, towards 0.12 eV/Å. Atoms tagged 0 stayed where the potentials put them, and those tagged 2 moved as one body. A threshold shift is the vacuum step of a blank, which is the same stack with a layer of HfO₂, less this stack's. The learned potential is poor for open 4f shells, so it melted Y in place of Gd, and only the DFT relaxation tells the two apart. There Gd is trivalent, with its 4f electrons held in the core, so their levels are left out of the gap. Our DFT code has no PAW file of Eu, Gd or Yb with 4f in the core, so VASP calculated these cells. The undoped ones are our DFT code's.", "check_against_measurements": "This method missed its check: for six elements, differences between mean shifts were 0.32 V off, where 0.25 was allowed and predicting no change gives 0.44. That supports a large change's direction, and not its size. The other quantities are unchecked. Measured with Gd alone, in other stacks: about −0.35 V from a cap of unknown dose, though +0.11 V without the gate's silicon overlayer (Caraveo-Frescas et al., Applied Physics Letters, 2012).", "limits": "There is no silicon channel, gate metal or fixed charge, and the layer was put at the interface by hand. The potentials have no explicit long-range electrostatics. PET-MAD's energies favour large dipoles more than r²SCAN's do, so it probably exaggerates differences between layers. The slab's free faces can set its gap. The melt's height is fixed by an assumed volume for each oxide, which the added thickness mostly repeats.", "note": "This is one small glass. Its step scatters from glass to glass by 0.6 to 1.2 V, depending on the layer, so only the mean of many is a prediction. A state's shares are of its weight inside VASP's PAW spheres, and another division would give other shares.", "zero_of_the_shifts": "The blank only adds HfO₂ to HfO₂, which should shift nothing, yet its vacuum step lies 0.26 ± 0.05 V from that of the stack with no layer, for an unknown cause. So the zero of these shifts is unsure by about that much, and those from the blank were mostly more negative than the measured ones. This layer's mean shift is negative from the blank and positive from the stack with no layer, so the calculation doesn't show which way it moves a threshold.", "threshold_shift_of_all_cells_V": {"mean": -0.164, "standard_error": 0.07, "cells": 128, "mean_from_the_stack_with_no_layer": 0.1}, "r2SCAN": {"vacuum_step_hafnia_less_silica_eV": -1.75, "slab_gap_eV": 3.788, "highest_filled_state_shares": {"O": 0.92, "Si": 0.0, "Hf": 0.03, "Ta": 0.02, "Gd": 0.04}, "lowest_empty_state_shares": {"O": 0.14, "Si": 0.0, "Hf": 0.86, "Ta": 0.0, "Gd": 0.0}, "threshold_shift_V": 1.016, "largest_force_left_eV_per_angstrom": 0.444, "dopants": {"Gd": {"effective_coordination_number": 5.76, "oxygen_bond_angstrom": 2.303, "share_of_its_oxygens_on_Si": 0.22, "share_of_its_oxygens_on_Hf": 0.57}, "Ta": {"effective_coordination_number": 4.47, "oxygen_bond_angstrom": 1.911, "share_of_its_oxygens_on_Si": 0.28, "share_of_its_oxygens_on_Hf": 0.33}}, "Si_O_Si_bridges": 43, "oxygens_on_one_Si": 10, "O_O_bonds": 0}, "structure_from_the_learned_potentials": {"cell_angstrom": [10.5, 10.5, 30.0], "elements": "O O Si O O O O O O O Si O O O Si Si O O Si Si O O Si Si O O Si O Si Si O Si Si Si Si Si O Si Si O Si O Si O O O O O Si O O O O O O Si O O O O O O O Si O O Si O O O O O O Hf Hf Hf O O O Hf O O O O O Hf O O O Hf Hf Hf O O O Hf O O O O O Hf O O O O O O O Hf O O O O Hf O Hf O O Hf Hf O O O Hf O O O O O Hf O Hf Hf Hf Hf O Hf O O O Hf O Hf Ta O O Gd O O Gd O O Gd O O O O O O Gd Ta Ta O O O O Ta", "tags": "101000101101001011110110100000111000111111111010111100001000001000010111221122212111221111121222212112122121221211111212211122222221111211122221111111111111111111111111", "positions_angstrom": [[8.324, 8.729, 10.291], [10.096, 2.97, 6.346], [1.252, 10.135, 11.631], [10.276, 7.886, 8.469], [8.275, 9.634, 7.826], [0.673, 5.413, 7.587], [8.13, 4.87, 10.694], [6.567, 9.819, 5.681], [1.266, 6.363, 10.072], [0.552, 1.066, 11.889], [7.968, 6.648, 6.695], [4.712, 3.771, 13.511], [10.433, 0.871, 7.89], [6.603, 4.826, 8.687], [7.52, 8.979, 11.702], [10.237, 1.318, 6.336], [10.194, 4.531, 15.521], [9.141, 2.153, 13.175], [7.915, 1.613, 12.238], [2.597, 5.691, 10.724], [8.426, 7.992, 5.839], [3.563, 2.57, 11.353], [4.175, 3.926, 12.026], [3.906, 7.888, 8.245], [3.709, 6.85, 11.067], [9.047, 0.356, 5.711], [1.273, 0.52, 8.721], [5.052, 3.951, 6.865], [8.095, 9.594, 6.213], [8.754, 8.41, 8.777], [5.452, 4.417, 11.129], [5.003, 7.779, 10.76], [3.08, 2.83, 9.816], [2.573, 0.771, 6.181], [4.541, 2.48, 7.316], [5.128, 10.182, 6.346], [2.726, 10.127, 12.235], [0.112, 2.463, 12.537], [0.646, 8.169, 13.898], [9.794, 7.551, 14.53], [6.598, 5.194, 10.266], [3.346, 1.966, 14.747], [2.097, 3.06, 14.974], [2.872, 4.453, 9.656], [2.846, 4.895, 12.131], [2.347, 10.496, 7.617], [6.053, 3.114, 15.923], [4.578, 6.407, 8.096], [9.092, 3.598, 10.322], [10.389, 3.555, 11.324], [6.229, 6.751, 10.47], [8.162, 2.302, 10.756], [7.896, 7.128, 8.264], [5.435, 1.147, 7.028], [3.135, 2.264, 6.52], [9.962, 4.317, 7.308], [7.853, 7.979, 12.864], [4.354, 2.448, 8.923], [2.32, 7.533, 8.006], [6.473, 6.124, 6.338], [8.878, 5.3, 6.585], [1.109, 0.936, 5.501], [4.364, 8.655, 9.58], [0.96, 6.769, 8.481], [9.624, 3.639, 8.755], [4.681, 8.892, 7.231], [5.628, 5.337, 7.488], [1.817, 1.938, 9.362], [3.78, 10.468, 5.422], [0.418, 8.996, 12.509], [1.232, 2.46, 16.225], [1.122, 9.985, 9.979], [5.884, 5.656, 22.567], [7.139, 2.154, 24.149], [1.364, 8.723, 17.156], [5.99, 2.228, 20.358], [8.608, 5.658, 22.754], [5.885, 2.154, 22.567], [5.847, 0.405, 24.524], [3.83, 7.316, 18.89], [5.846, 7.411, 24.523], [2.605, 4.536, 15.287], [8.484, 4.204, 17.332], [10.17, 2.535, 18.711], [0.592, 3.906, 24.515], [9.724, 7.406, 23.042], [2.29, 8.91, 19.064], [10.272, 7.542, 20.734], [4.695, 3.909, 20.944], [3.616, 0.313, 19.067], [3.167, 6.457, 15.13], [7.141, 9.153, 24.149], [9.977, 0.418, 20.836], [3.36, 2.157, 22.763], [5.888, 9.151, 22.565], [9.722, 3.906, 23.041], [0.593, 0.406, 24.516], [5.031, 7.415, 20.795], [8.609, 9.155, 22.755], [7.707, 5.974, 19.608], [7.82, 8.744, 19.452], [4.472, 7.409, 23.053], [0.097, 7.254, 17.067], [8.289, 7.404, 24.572], [3.034, 3.906, 24.575], [1.7, 6.973, 13.824], [5.846, 3.908, 24.524], [9.923, 3.851, 20.991], [8.287, 3.906, 24.567], [1.884, 9.155, 24.149], [7.47, 2.454, 18.968], [0.592, 7.406, 24.516], [3.431, 10.187, 16.977], [5.321, 0.332, 14.989], [5.887, 5.464, 20.49], [7.16, 3.913, 20.874], [0.753, 2.269, 20.46], [0.635, 5.65, 22.559], [6.59, 2.007, 13.09], [1.886, 5.654, 24.147], [7.141, 5.656, 24.148], [2.538, 6.533, 20.063], [4.093, 8.191, 14.381], [9.084, 1.433, 16.493], [9.722, 0.407, 23.043], [3.357, 9.159, 22.763], [3.033, 0.407, 24.578], [3.358, 5.658, 22.761], [0.632, 2.154, 22.561], [8.288, 0.405, 24.57], [4.473, 0.407, 23.054], [4.971, 9.137, 18.745], [9.119, 7.323, 18.793], [0.716, 9.367, 20.394], [6.199, 9.278, 20.474], [4.474, 3.909, 23.052], [4.639, 1.914, 18.864], [0.987, 5.475, 20.495], [5.113, 5.796, 18.563], [0.634, 9.151, 22.561], [8.605, 2.155, 22.755], [1.886, 2.156, 24.147], [3.032, 7.406, 24.576], [8.586, 4.098, 19.433], [9.301, 6.173, 15.719], [5.041, 5.882, 15.237], [6.743, 0.222, 17.504], [6.429, 5.174, 16.721], [8.133, 6.794, 17.149], [7.127, 0.513, 20.558], [3.194, 10.14, 14.29], [7.831, 0.031, 12.033], [1.17, 2.941, 13.633], [8.51, 0.526, 18.717], [10.312, 9.354, 18.529], [5.793, 8.833, 11.721], [10.198, 5.508, 19.009], [2.885, 7.304, 17.006], [1.926, 0.682, 20.084], [6.217, 8.293, 16.17], [6.208, 7.444, 14.152], [5.353, 2.29, 14.512], [9.943, 2.96, 16.785], [7.68, 5.796, 14.889], [1.943, 3.762, 20.276], [4.605, 0.217, 20.885], [1.257, 9.206, 15.125], [5.442, 9.839, 16.674]]}, "structure_after_r2SCAN": {"cell_angstrom": [10.5, 10.5, 30.0], "elements": "O O Si O O O O O O O Si O O O Si Si O O Si Si O O Si Si O O Si O Si Si O Si Si Si Si Si O Si Si O Si O Si O O O O O Si O O O O O O Si O O O O O O O Si O O Si O O O O O O Hf Hf Hf O O O Hf O O O O O Hf O O O Hf Hf Hf O O O Hf O O O O O Hf O O O O O O O Hf O O O O Hf O Hf O O Hf Hf O O O Hf O O O O O Hf O Hf Hf Hf Hf O Hf O O O Hf O Hf Ta O O Gd O O Gd O O Gd O O O O O O Gd Ta Ta O O O O Ta", "tags": "101000101101001011110110100000111000111111111010111100001000001000010111221122212111221111121222212112122121221211111212211122222221111211122221111111111111111111111111", "positions_angstrom": [[8.325, 8.73, 10.288], [10.096, 2.97, 6.346], [1.273, 10.082, 11.578], [10.276, 7.886, 8.469], [8.275, 9.634, 7.826], [0.673, 5.413, 7.587], [8.155, 4.864, 10.7], [6.567, 9.819, 5.681], [1.281, 6.364, 10.074], [0.624, 1.03, 11.884], [7.968, 6.648, 6.695], [4.705, 3.729, 13.507], [10.433, 0.871, 7.89], [6.603, 4.826, 8.687], [7.573, 9.014, 11.708], [10.237, 1.318, 6.336], [10.173, 4.327, 15.312], [9.219, 2.132, 13.162], [7.962, 1.643, 12.236], [2.61, 5.679, 10.724], [8.426, 7.992, 5.839], [3.573, 2.543, 11.346], [4.19, 3.894, 12.021], [3.906, 7.888, 8.245], [3.733, 6.831, 11.065], [9.047, 0.356, 5.711], [1.273, 0.52, 8.721], [5.052, 3.951, 6.865], [8.095, 9.594, 6.213], [8.754, 8.41, 8.777], [5.474, 4.383, 11.128], [5.032, 7.755, 10.765], [3.079, 2.816, 9.816], [2.573, 0.771, 6.181], [4.541, 2.48, 7.316], [5.128, 10.182, 6.346], [2.756, 10.002, 12.158], [0.184, 2.438, 12.508], [0.736, 8.094, 13.776], [10.0, 7.215, 14.325], [6.617, 5.167, 10.269], [3.394, 1.993, 14.8], [2.125, 3.066, 14.967], [2.865, 4.438, 9.654], [2.865, 4.872, 12.123], [2.347, 10.496, 7.617], [6.082, 3.125, 15.923], [4.578, 6.407, 8.096], [9.13, 3.603, 10.323], [10.445, 3.537, 11.305], [6.256, 6.724, 10.496], [8.208, 2.312, 10.752], [7.896, 7.128, 8.264], [5.435, 1.147, 7.028], [3.135, 2.264, 6.52], [9.962, 4.317, 7.308], [7.996, 8.099, 12.911], [4.354, 2.448, 8.923], [2.32, 7.533, 8.006], [6.473, 6.124, 6.338], [8.878, 5.3, 6.585], [1.109, 0.936, 5.501], [4.406, 8.64, 9.585], [0.96, 6.769, 8.481], [9.624, 3.639, 8.755], [4.681, 8.892, 7.231], [5.628, 5.337, 7.488], [1.815, 1.926, 9.371], [3.78, 10.468, 5.422], [0.403, 8.96, 12.435], [1.245, 2.391, 16.176], [1.105, 9.955, 9.94], [5.938, 5.562, 22.409], [7.193, 2.06, 23.99], [1.387, 8.635, 17.074], [5.999, 2.152, 20.197], [8.662, 5.564, 22.596], [5.939, 2.06, 22.408], [5.901, 0.311, 24.365], [3.811, 7.231, 18.846], [5.9, 7.316, 24.365], [2.551, 4.572, 15.299], [8.532, 4.165, 17.175], [10.125, 2.426, 18.565], [0.646, 3.812, 24.357], [9.778, 7.312, 22.883], [2.302, 8.805, 18.997], [10.271, 7.454, 20.61], [4.73, 3.831, 20.807], [3.624, 0.232, 18.927], [3.211, 6.458, 15.091], [7.196, 9.058, 23.99], [10.0, 0.325, 20.715], [3.414, 2.063, 22.604], [5.942, 9.057, 22.407], [9.776, 3.812, 22.882], [0.647, 0.311, 24.358], [5.045, 7.325, 20.683], [8.663, 9.061, 22.596], [7.715, 5.876, 19.459], [7.801, 8.631, 19.313], [4.526, 7.315, 22.895], [0.164, 7.135, 16.922], [8.343, 7.31, 24.413], [3.088, 3.812, 24.417], [2.013, 7.114, 13.614], [5.9, 3.814, 24.365], [9.93, 3.755, 20.842], [8.341, 3.812, 24.409], [1.938, 9.061, 23.99], [7.449, 2.391, 18.796], [0.646, 7.312, 24.358], [3.354, 10.095, 16.882], [5.334, 0.307, 14.891], [5.923, 5.376, 20.354], [7.182, 3.819, 20.718], [0.729, 2.158, 20.296], [0.689, 5.556, 22.401], [6.651, 2.073, 13.076], [1.94, 5.56, 23.989], [7.195, 5.562, 23.99], [2.528, 6.442, 20.016], [4.21, 8.398, 14.776], [9.045, 1.295, 16.324], [9.777, 0.313, 22.884], [3.411, 9.064, 22.604], [3.087, 0.312, 24.42], [3.412, 5.564, 22.603], [0.686, 2.06, 22.402], [8.343, 0.31, 24.412], [4.527, 0.313, 22.896], [4.951, 9.015, 18.605], [9.151, 7.238, 18.678], [0.726, 9.281, 20.261], [6.19, 9.185, 20.319], [4.528, 3.814, 22.893], [4.61, 1.846, 18.768], [0.994, 5.347, 20.347], [5.097, 5.735, 18.476], [0.688, 9.057, 22.402], [8.659, 2.061, 22.596], [1.94, 2.061, 23.989], [3.086, 7.312, 24.418], [8.595, 4.005, 19.282], [9.36, 6.003, 15.621], [5.035, 5.838, 15.033], [6.592, 0.131, 17.333], [6.43, 5.229, 16.632], [8.214, 6.712, 17.044], [7.101, 0.424, 20.361], [3.117, 10.217, 14.26], [7.818, 0.074, 11.993], [1.277, 2.899, 13.58], [8.452, 0.397, 18.507], [10.322, 9.223, 18.409], [5.837, 8.765, 11.778], [10.2, 5.42, 18.874], [2.907, 7.213, 16.972], [1.911, 0.601, 19.886], [6.372, 8.148, 16.103], [6.268, 7.43, 14.027], [5.406, 2.27, 14.513], [9.907, 2.83, 16.625], [7.712, 5.761, 14.775], [1.917, 3.643, 20.073], [4.603, 0.1, 20.744], [1.203, 9.125, 15.067], [5.368, 9.627, 16.482]]}, "run_times": ["melt and quench of 2 cells with the learned potential PET-MAD, 64 runs (168 atoms): 2,312 to 5,656 s each on 4 vCPUs (AMD EPYC, Intel Xeon).", "r²SCAN relaxation in VASP, 128 runs (168 atoms): 1,260 to 5,704 s each on 16 vCPUs (AMD EPYC, Intel Xeon).", "HSE06 single point in VASP, 4 runs (168 atoms): 2,047 to 4,325 s each on 16 vCPUs (AMD EPYC)."]}